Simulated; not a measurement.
{"material": "amorphous SiO₂/largely crystalline HfO₂ with an oxide layer of 50% Be and 50% Nb", "family": "dipole layers between amorphous silica and largely crystalline hafnia", "design": {"dopant": "Nb", "codopant": "Be", "share": 50}, "added_cations_1e14_per_cm2": {"Be": 3.63, "Nb": 3.63}, "method": "Learned potentials made this structure. NEP89 quenched the two films, and PET-MAD relaxed them, and then, with every mass set to 25 u, melted the middle of the stack at 5000 K, held it at 3200 K for 4.5 ps, cooled it to 1400 K in 9 ps and then to 100 K, and relaxed it. r²SCAN at 500 eV (PAW, Γ point, dipole correction) then relaxed it for up to 12 steps, towards 0.12 eV/Å. Atoms tagged 0 stayed where the potentials put them, and those tagged 2 moved as one body. The undoped stacks' and crystalline oxides' values were calculated beforehand in the DFT code, with the same PAW files. A threshold shift is the vacuum step of a blank, which is the same stack with a layer of HfO₂, less this stack's.", "check_against_measurements": "This method missed its check: for six elements, differences between mean shifts were 0.32 V off, where 0.25 was allowed and predicting no change gives 0.44. That supports a large change's direction, and not its size. The other quantities are unchecked. No measured shift was compared for Be. No measured shift was compared for Nb.", "limits": "There is no silicon channel, gate metal or fixed charge, and the layer was put at the interface by hand. The potentials have no explicit long-range electrostatics. PET-MAD's energies favour large dipoles more than r²SCAN's do, so it probably exaggerates differences between layers. The slab's free faces can set its gap. The melt's height is fixed by an assumed volume for each oxide, which the added thickness mostly repeats.", "note": "This is one small glass. Its step scatters from glass to glass by 0.6 to 1.2 V, depending on the layer, so only the mean of many is a prediction. A state's shares are as the DFT code divides it among the atoms, and another division would give other shares.", "zero_of_the_shifts": "The blank only adds HfO₂ to HfO₂, which should shift nothing, yet its vacuum step lies 0.26 ± 0.05 V from that of the stack with no layer, for an unknown cause. So the zero of these shifts is unsure by about that much, and those from the blank were mostly more negative than the measured ones. This layer's mean shift is negative from the blank and positive from the stack with no layer, so the calculation doesn't show which way it moves a threshold.", "threshold_shift_of_all_cells_V": {"mean": -0.103, "standard_error": 0.074, "cells": 126, "mean_from_the_stack_with_no_layer": 0.166}, "r2SCAN": {"vacuum_step_hafnia_less_silica_eV": -0.275, "slab_gap_eV": 2.985, "highest_filled_state_shares": {"Si": 0.0, "O": 0.95, "Hf": 0.04, "Nb": 0.01, "Be": 0.0}, "lowest_empty_state_shares": {"Si": 0.01, "O": 0.34, "Hf": 0.06, "Nb": 0.58, "Be": 0.01}, "threshold_shift_V": -1.251, "largest_force_left_eV_per_angstrom": 0.051, "dopants": {"Be": {"effective_coordination_number": 3.04, "oxygen_bond_angstrom": 1.566, "share_of_its_oxygens_on_Si": 0.45, "share_of_its_oxygens_on_Hf": 0.55}, "Nb": {"effective_coordination_number": 4.6, "oxygen_bond_angstrom": 1.926, "share_of_its_oxygens_on_Si": 0.37, "share_of_its_oxygens_on_Hf": 0.53}}, "Si_O_Si_bridges": 42, "oxygens_on_one_Si": 13, "O_O_bonds": 0}, "structure_from_the_learned_potentials": {"cell_angstrom": [10.5, 10.5, 29.0], "elements": "Si Si O O Si O Si O Si Si O O O O O O Si O O Si O O Si O O O O O Si O O O O Si O O Si Si O O Si O Si Si O O Si Si O O O O O O Si O O O O O O O Si O O Si O Si Si O O Si O O O Hf Hf O Hf Hf O Hf Hf O O O O O O Hf O O O O O O O O O Hf Hf O O O Hf Hf O O O Hf O O O O Hf O Hf O O Hf Hf O Hf Hf Hf Hf O O O O O Hf O Hf O O O O O Hf O O O Hf O O Nb O Be Nb Be Nb O O O Be Nb O O O O O Be O O O", "tags": "1010111100011110001000011011000000011001111000111010100111000110000100011122122211121221221112212221211211121222212111221211212111222211212111221111111111111111111111", "positions_angstrom": [[0.055, 4.009, 14.425], [3.743, 7.962, 6.337], [7.447, 8.489, 12.302], [6.683, 7.696, 8.232], [9.052, 8.448, 12.404], [1.257, 7.725, 9.72], [4.031, 10.208, 12.192], [2.627, 5.588, 9.448], [7.82, 4.75, 7.39], [2.595, 2.684, 7.666], [5.491, 1.182, 6.503], [0.651, 3.214, 13.159], [2.034, 6.121, 12.072], [1.233, 7.773, 14.633], [6.45, 9.634, 10.104], [7.615, 5.301, 8.908], [2.109, 6.927, 8.646], [10.08, 1.79, 8.502], [6.179, 6.954, 10.603], [6.416, 6.373, 9.116], [4.412, 10.348, 8.465], [3.906, 3.559, 7.985], [4.159, 0.345, 6.929], [6.302, 4.093, 12.136], [4.243, 0.266, 13.774], [9.396, 4.462, 7.226], [4.122, 2.668, 12.783], [4.506, 0.664, 10.952], [6.806, 7.455, 6.62], [1.114, 6.364, 7.514], [6.284, 1.548, 9.0], [2.072, 2.208, 9.102], [2.573, 7.153, 5.484], [4.028, 4.717, 9.106], [5.128, 5.672, 8.453], [0.358, 1.72, 11.036], [10.47, 8.721, 9.558], [6.64, 1.864, 7.434], [7.368, 5.939, 6.364], [9.045, 6.512, 19.031], [10.426, 3.139, 11.687], [0.926, 10.436, 14.959], [10.223, 7.108, 14.848], [9.496, 8.738, 6.692], [3.752, 9.564, 6.037], [1.523, 3.654, 6.993], [9.909, 10.021, 14.627], [0.734, 1.322, 9.536], [4.282, 4.218, 10.616], [0.493, 5.216, 5.297], [9.463, 7.191, 13.351], [6.892, 3.44, 7.157], [8.822, 3.052, 12.021], [9.544, 8.254, 8.253], [1.056, 6.641, 5.922], [9.607, 8.446, 10.883], [9.591, 9.849, 13.063], [0.676, 10.187, 9.442], [3.296, 7.754, 7.901], [2.926, 1.389, 6.776], [8.011, 1.134, 7.037], [2.874, 4.946, 15.511], [4.668, 4.032, 12.198], [10.473, 7.84, 5.74], [5.292, 7.533, 6.004], [9.605, 1.288, 7.008], [10.063, 10.273, 6.627], [5.428, 0.315, 9.649], [0.107, 3.94, 6.289], [7.954, 8.522, 6.15], [10.096, 2.412, 5.9], [6.254, 8.466, 11.231], [6.162, 2.354, 20.048], [0.989, 4.817, 17.77], [2.004, 4.114, 21.886], [8.724, 0.613, 23.268], [6.385, 1.487, 16.119], [4.722, 7.619, 21.693], [3.477, 0.615, 23.278], [6.138, 2.365, 22.168], [8.525, 9.151, 19.362], [3.128, 7.083, 19.828], [2.557, 9.397, 14.397], [9.974, 4.118, 21.682], [3.323, 9.356, 16.382], [9.973, 0.616, 21.686], [4.773, 2.369, 23.644], [6.001, 9.477, 20.064], [4.723, 0.619, 21.69], [0.89, 5.865, 22.168], [5.25, 4.243, 17.446], [6.256, 5.817, 20.049], [0.654, 2.316, 19.981], [9.972, 7.617, 21.683], [2.003, 7.617, 21.888], [2.056, 7.549, 18.259], [10.021, 2.368, 23.642], [7.581, 9.366, 23.692], [7.58, 5.861, 23.697], [8.502, 9.321, 17.336], [6.138, 9.365, 22.17], [0.646, 0.79, 17.763], [6.383, 4.366, 14.765], [2.33, 2.366, 23.703], [10.069, 0.501, 19.627], [1.8, 9.589, 17.937], [7.112, 7.858, 17.553], [2.331, 9.366, 23.702], [0.866, 9.592, 19.95], [3.475, 7.616, 23.28], [7.252, 0.615, 21.876], [4.723, 4.123, 21.692], [2.003, 0.616, 21.89], [9.91, 6.423, 16.316], [0.89, 2.365, 22.171], [5.148, 6.674, 15.942], [5.146, 8.394, 16.908], [4.763, 7.649, 18.672], [10.022, 9.362, 23.642], [8.727, 7.612, 23.269], [9.666, 1.943, 16.712], [7.58, 2.363, 23.691], [4.743, 0.782, 19.607], [7.048, 7.733, 19.548], [0.889, 9.365, 22.171], [1.976, 3.78, 19.311], [7.253, 4.116, 21.878], [3.315, 10.017, 19.116], [8.698, 0.758, 18.118], [4.989, 1.408, 17.652], [7.25, 7.613, 21.884], [3.475, 4.115, 23.279], [10.022, 5.863, 23.639], [8.726, 4.113, 23.267], [2.642, 3.063, 17.435], [4.536, 2.42, 15.475], [4.772, 5.866, 23.654], [9.384, 8.643, 15.354], [2.33, 5.866, 23.699], [5.26, 4.071, 19.521], [1.228, 5.905, 20.032], [3.553, 5.209, 19.484], [4.774, 9.368, 23.648], [6.136, 5.863, 22.175], [6.53, 9.995, 16.437], [3.579, 7.673, 14.051], [2.554, 6.18, 13.816], [0.445, 4.352, 10.783], [1.805, 4.079, 16.564], [7.488, 3.35, 13.391], [1.56, 5.32, 10.875], [0.095, 6.594, 18.161], [6.809, 1.782, 14.065], [4.195, 5.178, 13.28], [3.635, 2.598, 19.746], [4.326, 1.836, 14.001], [4.891, 4.849, 15.718], [10.435, 8.581, 17.649], [8.993, 0.604, 15.437], [7.829, 2.654, 16.722], [0.566, 5.545, 14.336], [0.555, 3.252, 15.783], [3.91, 2.338, 16.965], [4.895, 8.836, 11.995], [2.493, 9.781, 12.396], [8.952, 3.977, 14.481]]}, "structure_after_r2SCAN": {"cell_angstrom": [10.5, 10.5, 29.0], "elements": "Si Si O O Si O Si O Si Si O O O O O O Si O O Si O O Si O O O O O Si O O O O Si O O Si Si O O Si O Si Si O O Si Si O O O O O O Si O O O O O O O Si O O Si O Si Si O O Si O O O Hf Hf O Hf Hf O Hf Hf O O O O O O Hf O O O O O O O O O Hf Hf O O O Hf Hf O O O Hf O O O O Hf O Hf O O Hf Hf O Hf Hf Hf Hf O O O O O Hf O Hf O O O O O Hf O O O Hf O O Nb O Be Nb Be Nb O O O Be Nb O O O O O Be O O O", "tags": "1010111100011110001000011011000000011001111000111010100111000110000100011122122211121221221112212221211211121222212111221211212111222211212111221111111111111111111111", "positions_angstrom": [[0.25, 4.079, 14.368], [3.743, 7.962, 6.337], [7.504, 8.505, 12.299], [6.683, 7.696, 8.232], [9.109, 8.505, 12.394], [1.266, 7.729, 9.715], [4.128, 10.277, 12.18], [2.642, 5.589, 9.415], [7.82, 4.75, 7.39], [2.595, 2.684, 7.666], [5.491, 1.182, 6.503], [0.819, 3.262, 13.1], [2.211, 6.132, 12.019], [1.397, 7.842, 14.56], [6.494, 9.632, 10.066], [7.615, 5.301, 8.908], [2.109, 6.927, 8.646], [10.08, 1.79, 8.502], [6.209, 6.97, 10.601], [6.416, 6.373, 9.116], [4.412, 10.348, 8.465], [3.906, 3.559, 7.985], [4.159, 0.345, 6.929], [6.395, 4.097, 12.042], [4.389, 0.352, 13.738], [9.396, 4.462, 7.226], [4.177, 2.728, 12.743], [4.578, 0.717, 10.932], [6.806, 7.455, 6.62], [1.114, 6.364, 7.514], [6.284, 1.548, 9.0], [2.072, 2.208, 9.102], [2.573, 7.153, 5.484], [4.028, 4.717, 9.106], [5.128, 5.672, 8.453], [0.4, 1.721, 11.032], [10.485, 8.728, 9.546], [6.64, 1.864, 7.434], [7.368, 5.939, 6.364], [9.346, 6.709, 18.975], [10.558, 3.181, 11.652], [1.083, 10.523, 14.824], [10.382, 7.2, 14.808], [9.496, 8.738, 6.692], [3.752, 9.564, 6.037], [1.523, 3.654, 6.993], [10.059, 10.12, 14.549], [0.742, 1.318, 9.531], [4.292, 4.263, 10.617], [0.493, 5.216, 5.297], [9.576, 7.262, 13.33], [6.892, 3.44, 7.157], [8.956, 3.183, 11.946], [9.544, 8.254, 8.253], [1.056, 6.641, 5.922], [9.62, 8.474, 10.861], [9.641, 9.926, 13.009], [0.692, 10.188, 9.404], [3.296, 7.754, 7.901], [2.926, 1.389, 6.776], [8.011, 1.134, 7.037], [3.071, 5.11, 15.467], [4.77, 4.077, 12.178], [10.473, 7.84, 5.74], [5.292, 7.533, 6.004], [9.605, 1.288, 7.008], [10.063, 10.273, 6.627], [5.456, 0.305, 9.635], [0.107, 3.94, 6.289], [7.954, 8.522, 6.15], [10.096, 2.412, 5.9], [6.314, 8.484, 11.222], [6.466, 2.549, 19.954], [1.253, 4.986, 17.705], [2.331, 4.318, 21.796], [9.051, 0.817, 23.178], [6.582, 1.618, 16.029], [5.049, 7.823, 21.603], [3.804, 0.82, 23.188], [6.465, 2.569, 22.077], [8.82, 9.326, 19.279], [3.435, 7.282, 19.754], [2.721, 9.467, 14.384], [10.302, 4.322, 21.592], [3.556, 9.493, 16.311], [10.3, 0.82, 21.596], [5.1, 2.573, 23.554], [6.305, 9.679, 19.968], [5.05, 0.823, 21.6], [1.218, 6.07, 22.078], [5.468, 4.399, 17.326], [6.566, 6.001, 19.956], [0.968, 2.51, 19.892], [10.299, 7.821, 21.593], [2.33, 7.821, 21.798], [2.33, 7.744, 18.204], [10.348, 2.572, 23.552], [7.908, 9.57, 23.602], [7.907, 6.065, 23.607], [8.783, 9.493, 17.276], [6.465, 9.57, 22.08], [0.878, 0.953, 17.652], [6.623, 4.535, 14.662], [2.657, 2.57, 23.613], [10.351, 0.72, 19.546], [2.063, 9.778, 17.9], [7.388, 8.04, 17.476], [2.658, 9.57, 23.612], [1.158, 9.804, 19.858], [3.802, 7.82, 23.189], [7.58, 0.819, 21.786], [5.05, 4.327, 21.602], [2.33, 0.82, 21.799], [10.132, 6.536, 16.278], [1.217, 2.569, 22.081], [5.397, 6.83, 15.846], [5.416, 8.554, 16.824], [5.048, 7.829, 18.588], [10.349, 9.566, 23.552], [9.054, 7.816, 23.179], [9.857, 2.112, 16.638], [7.906, 2.567, 23.601], [5.041, 0.967, 19.53], [7.333, 7.918, 19.468], [1.216, 9.569, 22.081], [2.274, 3.982, 19.238], [7.58, 4.32, 21.787], [3.617, 10.196, 19.04], [8.954, 0.955, 18.074], [5.228, 1.586, 17.571], [7.576, 7.817, 21.794], [3.802, 4.319, 23.188], [10.349, 6.067, 23.549], [9.053, 4.317, 23.177], [2.898, 3.226, 17.371], [4.733, 2.574, 15.384], [5.1, 6.07, 23.564], [9.571, 8.741, 15.294], [2.657, 6.07, 23.608], [5.554, 4.262, 19.436], [1.523, 6.106, 19.948], [3.854, 5.415, 19.392], [5.102, 9.572, 23.558], [6.463, 6.067, 22.085], [6.758, 10.15, 16.364], [3.739, 7.745, 14.0], [2.698, 6.265, 13.778], [0.587, 4.36, 10.717], [2.04, 4.22, 16.51], [7.638, 3.46, 13.324], [1.696, 5.324, 10.856], [0.389, 6.771, 18.107], [6.991, 1.883, 13.964], [4.369, 5.232, 13.281], [3.945, 2.804, 19.672], [4.442, 1.928, 13.967], [5.112, 5.018, 15.611], [10.71, 8.746, 17.55], [9.199, 0.708, 15.411], [8.008, 2.777, 16.648], [0.717, 5.625, 14.247], [0.807, 3.383, 15.731], [4.162, 2.525, 16.891], [4.971, 8.895, 11.98], [2.6, 9.851, 12.385], [9.156, 3.962, 14.459]]}, "run_times": ["melt and quench of 2 cells with the learned potential PET-MAD, 64 runs (166 atoms): 3,505 to 8,430 s each on 4 vCPUs (AMD EPYC).", "r²SCAN relaxation, 128 runs (166 atoms): 115 to 928 s each on 16 vCPUs (AMD EPYC, Intel Xeon).", "HSE06 single point, 4 runs (166 atoms): 408 to 660 s each on 16 vCPUs (AMD EPYC, Intel Xeon)."]}